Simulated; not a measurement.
{"formula": "PtAu14Sn", "space_group": "Amm2", "property": "orbital make-up of the electronic states", "method": {"name": "r²SCAN, with Löwdin's projections of the states", "program": "our DFT code", "known_error": "In our tests on 61 crystals, our DFT code and VASP agreed within 0.05 eV on a centre and 1 point on a share nine times in ten, but another choice of orbitals often changes a share by 10 to 60% of itself, and typically moves a centre by 0.1 eV, or by 0.3 for an early metal's d and 0.7 for a metal's p."}, "notes": ["Our DFT code projects the states on free atoms' orbitals, made orthogonal by Löwdin's method, and our own script averages over energy, so counts and shares are approximate.", "A shell's centre is the mean energy of the middle 80% of its filled states, over all its element's atoms, and its marks are the means around their 10% and 90% points. Its count includes its share of the bonds, so a formally empty shell has one too.", "Energies are from the Fermi level, and states are counted down to −12 eV, or −17 for Sn 5s and Sn 5p. A shell may have gaps between its marks, so its centre is a mean and needn't be a level. Weight in a distant band can pull a mark far out, and the centre too.", "Densities of states are of both spins, and are converged to about 5%, except beside narrow peaks and in dips. Those at the Fermi level are averaged over about 0.1 eV, so beside a steep edge they take in its tail.", "These states are calculated without spin–orbit coupling, which would split Au 5d, Pt 5d and Sn 5p."], "caution": "Some of these results are doubtful; see the notes after them.", "structure": {"cell": {"a": 9.726, "b": 5.747, "c": 10.104}, "sites": [["Pt", "2a", 0, 0, 0], ["Au", "2b", 0.5, 0, 0.1641], ["Au", "2b", 0.5, 0, 0.6646], ["Au", "4c", 0.2484, 0, 0.8321], ["Au", "4c", 0.2544, 0, 0.3306], ["Au", "4d", 0, 0.2482, 0.2497], ["Au", "4e", 0.5, 0.2493, 0.9144], ["Au", "8f", 0.2507, 0.249, 0.0813], ["Sn", "2a", 0, 0, 0.4986]], "relaxed_in": "r²SCAN", "starting_structure": "a calculated one from the Alexandria database"}, "values": {"filled_shells": {"Pt 5d": {"electrons_per_atom": 9.2, "centre_eV": -2.82, "lower_mark_eV": -5.6, "upper_mark_eV": -1.3}, "Au 5d": {"electrons_per_atom": 9.8, "centre_eV": -4.38, "lower_mark_eV": -6.4, "upper_mark_eV": -2.3}, "Sn 5s": {"electrons_per_atom": 1.6, "centre_eV": -7.79, "lower_mark_eV": -10.4, "upper_mark_eV": -1.4}, "Sn 5p": {"electrons_per_atom": 2.8, "centre_eV": -4.68, "lower_mark_eV": -7.6, "upper_mark_eV": -0.6}}, "states_at_the_fermi_level_per_eV_per_atom": 0.35, "mean_states_per_eV_per_atom_in_ranges_from_the_fermi_level": {"−1.5 to 0 eV": 0.32, "−0.3 to 0 eV": 0.32, "0 to 0.3 eV": 0.32, "0 to 1.5 eV": 0.29}, "shares_at_the_fermi_level_percent": {"Au 5d": 27, "Sn 5p": 11, "Pt 5d": 9, "Sn 5s": 2, "the rest": 52}, "states_at_the_fermi_level_per_eV_per_atom_of_its_element": {"Pt 5d": 0.5, "Au 5d": 0.11, "Sn 5s": 0.1, "Sn 5p": 0.59}}, "ground_state": {"method": "r²SCAN", "program": "our DFT code", "energy_above_hull_meV_per_atom": 68, "magnetic_order": "none"}, "notes_on_the_results": {"notes": ["Within 1.5 eV of the Fermi level the density of states, per eV and atom and averaged over about 0.1 eV, is highest (0.53) at the lower end of that range. Within 1.5 eV of the Fermi level it is lowest (0.19) at −0.40 eV.", "The rest of the states lies in shells that aren't named, such as most elements' outer s, or in no orbital, as between the atoms. At the Fermi level it is so large that the named shells are a poor description. Most metals' empty p shells aren't projected on, so their neighbours' counts and shares take in part of that weight."]}, "run_times": {"this_property": ["Our DFT code, r²SCAN single point with density of states (16 atoms, 196 k-points, 1,183-point k-mesh for the density of states): 4.3 min on 16 vCPUs (Intel Xeon)."]}}